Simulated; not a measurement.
{"material": "amorphous In₀.₆Si₀.₄O₁.₄₆N₀.₁₆ on 4H-SiC", "family": "amorphous insulators on GaN and silicon carbide", "design": {"channel": "4H-SiC", "host": "In", "guest": "Si", "share": 0.4, "nitrogen": 0.1}, "what": "one periodic stack of amorphous In₀.₆Si₀.₄O₁.₄₆N₀.₁₆ and 4H-SiC(0001), with two interfaces", "formula": "In26C120H24N8O73Si137", "method": "Quenched from the melt with the learned potential PET-MAD, and partly relaxed in r²SCAN with the channel's inner planes held. The barriers use this stack's line-up, HSE06 edges for the channel, and dielectric-dependent PBE0 edges for the vibrating glass. The channel is two mirrored halves, whose backs are capped with hydrogen and face each other across a gap.", "check_against_measurements": {"summary": "Barriers for holes were compared with 18 photoemission values from three groups, mostly of simple oxides on GaN. A change of insulator within one group's values was 0.63 eV off, against 1.03 eV for predicting no change, but among the metal oxides alone it was hardly better than predicting no change. Barriers for electrons failed the same check (1.6 eV off, no better than no change), and oxynitrides, the interface's own dipole and the other properties are unchecked.", "properties": {"barrier for holes": {"bar": "missed, with an error in a change of 0.63 eV, where 0.5 was allowed and predicting no change gives 1.03", "least_change_taken_as_resolved": "0.65 eV"}}, "failed": {"barrier for electrons": "an error in a change of 1.63 eV, against a bar of 0.50 and 1.60 for predicting no change"}}, "caveats": ["By our own rule, a cell is partly crystallised if its cations' strongest Bragg peak is over half a perfect crystal's. Glassy ones have 0.15 to 0.4 of it, and some lie between.", "The hybrid's gaps of these glasses can miss those of real films by about 2 eV either way. Silica's is 9.9 eV against a measured 8.9 (Afanas'ev and Stesmans, 2000), and MgO's barriers on GaN are 2.3 eV for holes and 0.1 for electrons, against a measured 1.2 and 2.8 (Supardan and colleagues, 2019)."], "caution": "Some of these results are doubtful; see the notes after them.", "quench_ps": 13.8, "partly_crystallised": false, "strongest_bragg_peak_of_the_cations": 0.226, "barriers_ev": {"electrons": -1.675, "holes": 2.341}, "r2scan_gap_at_one_k_point_ev": 0.85, "largest_force_left_ev_angstrom": 0.079, "structure_from_learned_potential": {"lattice_angstrom": [[9.228, 5.328, 0.0], [-9.228, 5.328, 0.0], [0.0, 0.0, 46.486]], "sites_fractional": [["Si", 0.999, 0.4977, 0.5876], ["Si", 0.1716, 0.8382, 0.5897], ["Si", 0.9969, 0.9993, 0.5897], ["Si", 0.1643, 0.3376, 0.5919], ["Si", 0.3396, 0.6742, 0.5904], ["Si", 0.3389, 0.1723, 0.5897], ["Si", 0.5028, 0.5027, 0.5882], ["Si", 0.6658, 0.8352, 0.5892], ["Si", 0.5052, 0.0037, 0.5897], ["Si", 0.6665, 0.3354, 0.5887], ["Si", 0.8362, 0.6707, 0.5899], ["Si", 0.8313, 0.1659, 0.5894], ["C", 0.1683, 0.6684, 0.5768], ["C", 0.3361, 0.0038, 0.5764], ["C", 0.1673, 0.1699, 0.5781], ["C", 0.3333, 0.5029, 0.5773], ["C", 0.5013, 0.8363, 0.5753], ["C", 0.5012, 0.3355, 0.5745], ["C", 0.6698, 0.6693, 0.5758], ["C", 0.8336, 0.0006, 0.5755], ["C", 0.6682, 0.1703, 0.5755], ["C", 0.8345, 0.5029, 0.5762], ["C", 0.003, 0.8358, 0.5762], ["C", 0.0004, 0.3333, 0.5756], ["Si", 0.1673, 0.6672, 0.5356], ["Si", 0.3338, 0.0008, 0.5356], ["Si", 0.1666, 0.1675, 0.5362], ["Si", 0.3328, 0.5004, 0.536], ["Si", 0.5001, 0.8337, 0.5353], ["Si", 0.5, 0.3332, 0.5348], ["Si", 0.6675, 0.6672, 0.5354], ["Si", 0.8333, 1.0, 0.5354], ["Si", 0.6667, 0.1671, 0.5353], ["Si", 0.8332, 0.5005, 0.5353], ["Si", 0.0004, 0.8338, 0.5355], ["Si", 0.0003, 0.333, 0.5353], ["C", 0.1667, 0.5, 0.5219], ["C", 0.3333, 0.8333, 0.5219], ["C", 0.1667, 1.0, 0.5219], ["C", 0.3333, 0.3333, 0.5219], ["C", 0.5, 0.6667, 0.5219], ["C", 0.5, 0.1667, 0.5219], ["C", 0.6667, 0.5, 0.5219], ["C", 0.8333, 0.8333, 0.5219], ["C", 0.6667, 1.0, 0.5219], ["C", 0.8333, 0.3333, 0.5219], ["C", 0.0, 0.6667, 0.5219], ["C", 0.0, 0.1667, 0.5219], ["Si", 0.1667, 0.5, 0.4812], ["Si", 0.3333, 0.8333, 0.4812], ["Si", 0.1667, 1.0, 0.4812], ["Si", 0.3333, 0.3333, 0.4812], ["Si", 0.5, 0.6667, 0.4812], ["Si", 0.5, 0.1667, 0.4812], ["Si", 0.6667, 0.5, 0.4812], ["Si", 0.8333, 0.8333, 0.4812], ["Si", 0.6667, 1.0, 0.4812], ["Si", 0.8333, 0.3333, 0.4812], ["Si", 0.0, 0.6667, 0.4812], ["Si", 0.0, 0.1667, 0.4812], ["C", 0.1667, 0.6667, 0.4676], ["C", 0.3333, 0.0, 0.4676], ["C", 0.1667, 0.1667, 0.4676], ["C", 0.3333, 0.5, 0.4676], ["C", 0.5, 0.8333, 0.4676], ["C", 0.5, 0.3333, 0.4676], ["C", 0.6667, 0.6667, 0.4676], ["C", 0.8333, 0.0, 0.4676], ["C", 0.6667, 0.1667, 0.4676], ["C", 0.8333, 0.5, 0.4676], ["C", 0.0, 0.8333, 0.4676], ["C", 0.0, 0.3333, 0.4676], ["Si", 0.1667, 0.6667, 0.427], ["Si", 0.3333, 0.0, 0.427], ["Si", 0.1667, 0.1667, 0.427], ["Si", 0.3333, 0.5, 0.427], ["Si", 0.5, 0.8333, 0.427], ["Si", 0.5, 0.3333, 0.427], ["Si", 0.6667, 0.6667, 0.427], ["Si", 0.8333, 0.0, 0.427], ["Si", 0.6667, 0.1667, 0.427], ["Si", 0.8333, 0.5, 0.427], ["Si", 0.0, 0.8333, 0.427], ["Si", 0.0, 0.3333, 0.427], ["C", 1.0, 0.5, 0.4136], ["C", 0.1667, 0.8333, 0.4136], ["C", 0.0, 0.0, 0.4136], ["C", 0.1667, 0.3333, 0.4136], ["C", 0.3333, 0.6667, 0.4136], ["C", 0.3333, 0.1667, 0.4136], ["C", 0.5, 0.5, 0.4136], ["C", 0.6667, 0.8333, 0.4136], ["C", 0.5, 1.0, 0.4136], ["C", 0.6667, 0.3333, 0.4136], ["C", 0.8333, 0.6667, 0.4136], ["C", 0.8333, 0.1667, 0.4136], ["Si", 1.0, 0.5, 0.3729], ["Si", 0.1667, 0.8333, 0.3729], ["Si", 0.0, 0.0, 0.3729], ["Si", 0.1667, 0.3333, 0.3729], ["Si", 0.3333, 0.6667, 0.3729], ["Si", 0.3333, 0.1667, 0.3729], ["Si", 0.5, 0.5, 0.3729], ["Si", 0.6667, 0.8333, 0.3729], ["Si", 0.5, 1.0, 0.3729], ["Si", 0.6667, 0.3333, 0.3729], ["Si", 0.8333, 0.6667, 0.3729], ["Si", 0.8333, 0.1667, 0.3729], ["C", 0.1667, 0.6667, 0.3593], ["C", 0.3333, 0.0, 0.3593], ["C", 0.1667, 0.1667, 0.3593], ["C", 0.3333, 0.5, 0.3593], ["C", 0.5, 0.8333, 0.3593], ["C", 0.5, 0.3333, 0.3593], ["C", 0.6667, 0.6667, 0.3593], ["C", 0.8333, 0.0, 0.3593], ["C", 0.6667, 0.1667, 0.3593], ["C", 0.8333, 0.5, 0.3593], ["C", 0.0, 0.8333, 0.3593], ["C", 0.0, 0.3333, 0.3593], ["H", 0.1667, 0.6667, 0.3363], ["H", 0.3333, 0.0, 0.3363], ["H", 0.1667, 0.1667, 0.3363], ["H", 0.3333, 0.5, 0.3363], ["H", 0.5, 0.8333, 0.3363], ["H", 0.5, 0.3333, 0.3363], ["H", 0.6667, 0.6667, 0.3363], ["H", 0.8333, 0.0, 0.3363], ["H", 0.6667, 0.1667, 0.3363], ["H", 0.8333, 0.5, 0.3363], ["H", 0.0, 0.8333, 0.3363], ["H", 0.0, 0.3333, 0.3363], ["Si", 0.0026, 0.5022, 0.9997], ["Si", 0.1654, 0.8358, 0.9981], ["Si", 0.9972, 0.0039, 0.9996], ["Si", 0.1684, 0.3353, 0.9986], ["Si", 0.3337, 0.6681, 0.9996], ["Si", 0.3355, 0.1666, 0.0018], ["Si", 0.5004, 0.5009, 0.9991], ["Si", 0.6683, 0.8371, 0.9985], ["Si", 0.4964, 0.0005, 0.9972], ["Si", 0.6674, 0.3336, 0.0003], ["Si", 0.8327, 0.6676, 0.0011], ["Si", 0.8313, 0.1671, 0.0012], ["C", 0.1667, 0.6697, 0.013], ["C", 0.3313, 0.9977, 0.0135], ["C", 0.1667, 0.1688, 0.013], ["C", 0.3341, 0.5013, 0.0134], ["C", 0.4998, 0.835, 0.012], ["C", 0.5022, 0.3362, 0.0139], ["C", 0.6654, 0.6682, 0.0131], ["C", 0.832, 0.0012, 0.0146], ["C", 0.6636, 0.1658, 0.0133], ["C", 0.8357, 0.5008, 0.0134], ["C", 0.0004, 0.8367, 0.0128], ["C", 0.0011, 0.3353, 0.013], ["Si", 0.1668, 0.6675, 0.0537], ["Si", 0.3329, 0.9988, 0.0538], ["Si", 0.1662, 0.1672, 0.0538], ["Si", 0.3336, 0.5002, 0.0538], ["Si", 0.5001, 0.8338, 0.0532], ["Si", 0.5007, 0.3342, 0.0542], ["Si", 0.666, 0.6672, 0.0538], ["Si", 0.8328, 0.9997, 0.0543], ["Si", 0.6654, 0.1658, 0.0538], ["Si", 0.834, 0.4999, 0.0541], ["Si", 0.0006, 0.8345, 0.0537], ["Si", 0.0006, 0.3339, 0.0539], ["C", 0.1667, 0.5, 0.0676], ["C", 0.3333, 0.8333, 0.0676], ["C", 0.1667, 1.0, 0.0676], ["C", 0.3333, 0.3333, 0.0676], ["C", 0.5, 0.6667, 0.0676], ["C", 0.5, 0.1667, 0.0676], ["C", 0.6667, 0.5, 0.0676], ["C", 0.8333, 0.8333, 0.0676], ["C", 0.6667, 1.0, 0.0676], ["C", 0.8333, 0.3333, 0.0676], ["C", 0.0, 0.6667, 0.0676], ["C", 0.0, 0.1667, 0.0676], ["Si", 0.1667, 0.5, 0.1083], ["Si", 0.3333, 0.8333, 0.1083], ["Si", 0.1667, 1.0, 0.1083], ["Si", 0.3333, 0.3333, 0.1083], ["Si", 0.5, 0.6667, 0.1083], ["Si", 0.5, 0.1667, 0.1083], ["Si", 0.6667, 0.5, 0.1083], ["Si", 0.8333, 0.8333, 0.1083], ["Si", 0.6667, 1.0, 0.1083], ["Si", 0.8333, 0.3333, 0.1083], ["Si", 0.0, 0.6667, 0.1083], ["Si", 0.0, 0.1667, 0.1083], ["C", 0.1667, 0.6667, 0.1219], ["C", 0.3333, 0.0, 0.1219], ["C", 0.1667, 0.1667, 0.1219], ["C", 0.3333, 0.5, 0.1219], ["C", 0.5, 0.8333, 0.1219], ["C", 0.5, 0.3333, 0.1219], ["C", 0.6667, 0.6667, 0.1219], ["C", 0.8333, 0.0, 0.1219], ["C", 0.6667, 0.1667, 0.1219], ["C", 0.8333, 0.5, 0.1219], ["C", 0.0, 0.8333, 0.1219], ["C", 0.0, 0.3333, 0.1219], ["Si", 0.1667, 0.6667, 0.1625], ["Si", 0.3333, 0.0, 0.1625], ["Si", 0.1667, 0.1667, 0.1625], ["Si", 0.3333, 0.5, 0.1625], ["Si", 0.5, 0.8333, 0.1625], ["Si", 0.5, 0.3333, 0.1625], ["Si", 0.6667, 0.6667, 0.1625], ["Si", 0.8333, 0.0, 0.1625], ["Si", 0.6667, 0.1667, 0.1625], ["Si", 0.8333, 0.5, 0.1625], ["Si", 0.0, 0.8333, 0.1625], ["Si", 0.0, 0.3333, 0.1625], ["C", 1.0, 0.5, 0.1759], ["C", 0.1667, 0.8333, 0.1759], ["C", 0.0, 0.0, 0.1759], ["C", 0.1667, 0.3333, 0.1759], ["C", 0.3333, 0.6667, 0.1759], ["C", 0.3333, 0.1667, 0.1759], ["C", 0.5, 0.5, 0.1759], ["C", 0.6667, 0.8333, 0.1759], ["C", 0.5, 1.0, 0.1759], ["C", 0.6667, 0.3333, 0.1759], ["C", 0.8333, 0.6667, 0.1759], ["C", 0.8333, 0.1667, 0.1759], ["Si", 1.0, 0.5, 0.2167], ["Si", 0.1667, 0.8333, 0.2167], ["Si", 0.0, 0.0, 0.2167], ["Si", 0.1667, 0.3333, 0.2167], ["Si", 0.3333, 0.6667, 0.2167], ["Si", 0.3333, 0.1667, 0.2167], ["Si", 0.5, 0.5, 0.2167], ["Si", 0.6667, 0.8333, 0.2167], ["Si", 0.5, 1.0, 0.2167], ["Si", 0.6667, 0.3333, 0.2167], ["Si", 0.8333, 0.6667, 0.2167], ["Si", 0.8333, 0.1667, 0.2167], ["C", 0.1667, 0.6667, 0.2302], ["C", 0.3333, 0.0, 0.2302], ["C", 0.1667, 0.1667, 0.2302], ["C", 0.3333, 0.5, 0.2302], ["C", 0.5, 0.8333, 0.2302], ["C", 0.5, 0.3333, 0.2302], ["C", 0.6667, 0.6667, 0.2302], ["C", 0.8333, 0.0, 0.2302], ["C", 0.6667, 0.1667, 0.2302], ["C", 0.8333, 0.5, 0.2302], ["C", 0.0, 0.8333, 0.2302], ["C", 0.0, 0.3333, 0.2302], ["H", 0.1667, 0.6667, 0.2532], ["H", 0.3333, 0.0, 0.2532], ["H", 0.1667, 0.1667, 0.2532], ["H", 0.3333, 0.5, 0.2532], ["H", 0.5, 0.8333, 0.2532], ["H", 0.5, 0.3333, 0.2532], ["H", 0.6667, 0.6667, 0.2532], ["H", 0.8333, 0.0, 0.2532], ["H", 0.6667, 0.1667, 0.2532], ["H", 0.8333, 0.5, 0.2532], ["H", 0.0, 0.8333, 0.2532], ["H", 0.0, 0.3333, 0.2532], ["O", 0.8323, 0.1678, 0.6235], ["Si", 0.701, 0.5101, 0.8157], ["O", 0.9588, 0.1347, 0.7491], ["In", 0.2348, 0.6302, 0.7699], ["O", 0.0932, 0.6975, 0.8995], ["N", 0.7983, 0.1537, 0.8471], ["Si", 0.5169, 0.3568, 0.6386], ["In", 0.3216, 0.3049, 0.9392], ["O", 0.3224, 0.7023, 0.7274], ["In", 0.8454, 0.9713, 0.7215], ["Si", 0.0656, 0.2914, 0.7612], ["N", 0.6879, 0.8551, 0.9616], ["In", 0.9958, 0.3602, 0.8273], ["In", 0.7339, 0.1384, 0.6628], ["N", 0.1736, 0.3533, 0.9614], ["O", 0.4036, 0.0131, 0.8368], ["O", 0.9697, 0.3383, 0.782], ["In", 0.6751, 0.6786, 0.9386], ["Si", 0.2079, 0.2599, 0.8593], ["In", 0.3402, 0.2408, 0.7533], ["N", 0.3596, 0.194, 0.6273], ["O", 0.2569, 0.9142, 0.7168], ["O", 0.6347, 0.0852, 0.7832], ["In", 0.9754, 0.6917, 0.9341], ["O", 0.7299, 0.2444, 0.9147], ["In", 0.8808, 0.2301, 0.8913], ["O", 0.1775, 0.5137, 0.9159], ["N", 0.4695, 0.4306, 0.7311], ["O", 0.6561, 0.8304, 0.6235], ["Si", 0.673, 0.3366, 0.9313], ["O", 0.7584, 0.3923, 0.8108], ["Si", 0.3903, 0.0985, 0.8656], ["O", 0.8563, 0.0536, 0.9171], ["In", 0.6159, 0.366, 0.7085], ["O", 0.8279, 0.6588, 0.9664], ["O", 0.8483, 0.6806, 0.6255], ["O", 0.5596, 0.144, 0.6791], ["O", 0.5167, 0.9729, 0.7322], ["O", 0.8294, 0.1546, 0.9661], ["O", 0.4542, 0.6274, 0.7767], ["O", 0.2856, 0.6721, 0.8688], ["O", 0.2017, 0.2854, 0.7785], ["O", 0.9875, 0.8735, 0.7176], ["O", 0.5982, 0.8525, 0.8538], ["O", 0.8235, 0.6527, 0.7972], ["Si", 0.136, 0.5836, 0.8886], ["Si", 0.8802, 0.6957, 0.7072], ["In", 0.8487, 0.4392, 0.7606], ["O", 0.6929, 0.8221, 0.7482], ["O", 0.5506, 0.452, 0.7969], ["O", 0.5029, 0.4998, 0.9637], ["Si", 0.761, 0.9733, 0.844], ["O", 0.0259, 0.5086, 0.9632], ["In", 0.1623, 0.1655, 0.6472], ["O", 0.3446, 0.1673, 0.9674], ["O", 0.9911, 0.486, 0.6237], ["O", 0.1112, 0.2304, 0.8295], ["O", 0.3752, 0.8224, 0.7912], ["O", 0.5429, 0.2524, 0.8593], ["O", 0.3534, 0.6916, 0.6254], ["O", 0.5144, 0.0071, 0.6241], ["In", 0.3355, 0.0127, 0.9359], ["In", 0.6124, 0.4442, 0.8833], ["O", 0.0578, 0.9047, 0.7871], ["O", 0.9902, 0.9909, 0.6254], ["Si", 0.3732, 0.8596, 0.7139], ["O", 0.1511, 0.4343, 0.7404], ["O", 0.1019, 0.2384, 0.8858], ["O", 0.5099, 0.491, 0.623], ["O", 0.4202, 0.116, 0.7655], ["In", 0.378, 0.0242, 0.6529], ["O", 0.1986, 0.1372, 0.7203], ["Si", 0.5642, 0.1176, 0.7542], ["O", 0.3749, 0.8322, 0.6775], ["Si", 0.8329, 0.017, 0.9516], ["O", 0.3513, 0.4239, 0.8535], ["N", 0.6916, 0.2658, 0.7373], ["O", 0.7735, 0.9422, 0.8093], ["Si", 0.0052, 0.7377, 0.7963], ["N", 0.7902, 0.573, 0.733], ["O", 0.2574, 0.1365, 0.8592], ["In", 0.5858, 0.8645, 0.7811], ["O", 0.0703, 0.7305, 0.827], ["O", 0.5313, 0.5698, 0.9036], ["O", 0.4845, 0.0008, 0.9627], ["O", 0.6787, 0.3357, 0.9656], ["O", 0.9797, 0.0164, 0.9646], ["In", 0.7993, 0.8371, 0.6516], ["O", 0.3128, 0.6511, 0.9642], ["In", 0.6262, 0.1689, 0.8251], ["Si", 0.1586, 0.9842, 0.7078], ["O", 0.0115, 0.4439, 0.8701], ["O", 0.9018, 0.9634, 0.8562], ["O", 0.421, 0.6088, 0.6758], ["O", 0.2046, 0.5369, 0.8134], ["O", 0.6526, 0.3443, 0.624], ["O", 0.937, 0.3191, 0.6721], ["O", 0.1587, 0.8361, 0.9622], ["O", 0.1618, 0.5679, 0.6638], ["In", 0.6316, 0.6028, 0.7563], ["O", 0.3742, 0.0005, 0.8925], ["O", 0.0405, 0.6441, 0.7723], ["O", 0.7636, 0.5037, 0.9181], ["O", 0.5195, 0.3789, 0.6718], ["N", 0.1464, 0.3398, 0.6295], ["O", 0.5075, 0.2923, 0.9194], ["In", 0.4702, 0.6544, 0.8722], ["O", 0.6852, 0.564, 0.8468], ["O", 0.2058, 0.0971, 0.919], ["O", 0.8758, 0.7951, 0.914], ["O", 0.9918, 0.6631, 0.6899], ["O", 0.8134, 0.0036, 0.6796], ["O", 0.7673, 0.7125, 0.6865], ["In", 0.2831, 0.7865, 0.8313], ["Si", 0.3377, 0.6763, 0.66], ["In", 0.0088, 0.0009, 0.8996], ["O", 0.1836, 0.8418, 0.6253], ["In", 0.3503, 0.5191, 0.7155], ["O", 0.1743, 0.0041, 0.6724], ["Si", 0.1736, 0.5053, 0.9509], ["In", 0.3547, 0.4602, 0.8072], ["Si", 0.052, 0.4067, 0.648], ["In", 0.0011, 0.0156, 0.8135], ["In", 0.0178, 0.6728, 0.6481]]}, "structure_after_r2scan": {"lattice_angstrom": [[9.228, 5.328, 0.0], [-9.228, 5.328, 0.0], [0.0, 0.0, 46.486]], "sites_fractional": [["Si", 0.9975, 0.4953, 0.5874], ["Si", 0.1707, 0.8356, 0.5894], ["Si", 0.995, 0.9965, 0.5898], ["Si", 0.1629, 0.3349, 0.5921], ["Si", 0.3376, 0.6707, 0.5903], ["Si", 0.3373, 0.1697, 0.5899], ["Si", 0.5015, 0.5006, 0.5884], ["Si", 0.6639, 0.8328, 0.5892], ["Si", 0.5052, 0.0019, 0.5898], ["Si", 0.6655, 0.3334, 0.5887], ["Si", 0.8344, 0.6683, 0.5899], ["Si", 0.8313, 0.1652, 0.5891], ["C", 0.167, 0.666, 0.5767], ["C", 0.336, 0.002, 0.5767], ["C", 0.1661, 0.1674, 0.5783], ["C", 0.3324, 0.5006, 0.5775], ["C", 0.4995, 0.8342, 0.5755], ["C", 0.4999, 0.3336, 0.5748], ["C", 0.6681, 0.6672, 0.576], ["C", 0.8321, 0.9987, 0.5757], ["C", 0.6673, 0.1685, 0.5755], ["C", 0.8332, 0.501, 0.5762], ["C", 0.0019, 0.8337, 0.5763], ["C", 0.0001, 0.3319, 0.5755], ["Si", 0.1671, 0.6667, 0.5355], ["Si", 0.334, 0.0006, 0.5356], ["Si", 0.1665, 0.1671, 0.5362], ["Si", 0.3326, 0.4999, 0.536], ["Si", 0.4999, 0.8335, 0.5353], ["Si", 0.4997, 0.3328, 0.5349], ["Si", 0.6672, 0.6669, 0.5354], ["Si", 0.8329, 0.9995, 0.5354], ["Si", 0.6665, 0.1668, 0.5353], ["Si", 0.8329, 0.5002, 0.5353], ["Si", 0.0001, 0.8333, 0.5355], ["Si", 0.0004, 0.3328, 0.5352], ["C", 0.1667, 0.5, 0.5219], ["C", 0.3333, 0.8333, 0.5219], ["C", 0.1667, 1.0, 0.5219], ["C", 0.3333, 0.3333, 0.5219], ["C", 0.5, 0.6667, 0.5219], ["C", 0.5, 0.1667, 0.5219], ["C", 0.6667, 0.5, 0.5219], ["C", 0.8333, 0.8333, 0.5219], ["C", 0.6667, 1.0, 0.5219], ["C", 0.8333, 0.3333, 0.5219], ["C", 0.0, 0.6667, 0.5219], ["C", 0.0, 0.1667, 0.5219], ["Si", 0.1667, 0.5, 0.4812], ["Si", 0.3333, 0.8333, 0.4812], ["Si", 0.1667, 1.0, 0.4812], ["Si", 0.3333, 0.3333, 0.4812], ["Si", 0.5, 0.6667, 0.4812], ["Si", 0.5, 0.1667, 0.4812], ["Si", 0.6667, 0.5, 0.4812], ["Si", 0.8333, 0.8333, 0.4812], ["Si", 0.6667, 1.0, 0.4812], ["Si", 0.8333, 0.3333, 0.4812], ["Si", 0.0, 0.6667, 0.4812], ["Si", 0.0, 0.1667, 0.4812], ["C", 0.1667, 0.6667, 0.4676], ["C", 0.3333, 0.0, 0.4676], ["C", 0.1667, 0.1667, 0.4676], ["C", 0.3333, 0.5, 0.4676], ["C", 0.5, 0.8333, 0.4676], ["C", 0.5, 0.3333, 0.4676], ["C", 0.6667, 0.6667, 0.4676], ["C", 0.8333, 0.0, 0.4676], ["C", 0.6667, 0.1667, 0.4676], ["C", 0.8333, 0.5, 0.4676], ["C", 0.0, 0.8333, 0.4676], ["C", 0.0, 0.3333, 0.4676], ["Si", 0.1667, 0.6667, 0.427], ["Si", 0.3333, 0.0, 0.427], ["Si", 0.1667, 0.1667, 0.427], ["Si", 0.3333, 0.5, 0.427], ["Si", 0.5, 0.8333, 0.427], ["Si", 0.5, 0.3333, 0.427], ["Si", 0.6667, 0.6667, 0.427], ["Si", 0.8333, 0.0, 0.427], ["Si", 0.6667, 0.1667, 0.427], ["Si", 0.8333, 0.5, 0.427], ["Si", 0.0, 0.8333, 0.427], ["Si", 0.0, 0.3333, 0.427], ["C", 1.0, 0.5, 0.4136], ["C", 0.1667, 0.8333, 0.4136], ["C", 0.0, 0.0, 0.4136], ["C", 0.1667, 0.3333, 0.4136], ["C", 0.3333, 0.6667, 0.4136], ["C", 0.3333, 0.1667, 0.4136], ["C", 0.5, 0.5, 0.4136], ["C", 0.6667, 0.8333, 0.4136], ["C", 0.5, 1.0, 0.4136], ["C", 0.6667, 0.3333, 0.4136], ["C", 0.8333, 0.6667, 0.4136], ["C", 0.8333, 0.1667, 0.4136], ["Si", 1.0, 0.5, 0.3729], ["Si", 0.1667, 0.8333, 0.3729], ["Si", 0.0, 0.0, 0.3729], ["Si", 0.1667, 0.3333, 0.3729], ["Si", 0.3333, 0.6667, 0.3729], ["Si", 0.3333, 0.1667, 0.3729], ["Si", 0.5, 0.5, 0.3729], ["Si", 0.6667, 0.8333, 0.3729], ["Si", 0.5, 1.0, 0.3729], ["Si", 0.6667, 0.3333, 0.3729], ["Si", 0.8333, 0.6667, 0.3729], ["Si", 0.8333, 0.1667, 0.3729], ["C", 0.1667, 0.6667, 0.3593], ["C", 0.3333, 0.0, 0.3593], ["C", 0.1667, 0.1667, 0.3593], ["C", 0.3333, 0.5, 0.3593], ["C", 0.5, 0.8333, 0.3593], ["C", 0.5, 0.3333, 0.3593], ["C", 0.6667, 0.6667, 0.3593], ["C", 0.8333, 0.0, 0.3593], ["C", 0.6667, 0.1667, 0.3593], ["C", 0.8333, 0.5, 0.3593], ["C", 0.0, 0.8333, 0.3593], ["C", 0.0, 0.3333, 0.3593], ["H", 0.1667, 0.6667, 0.3363], ["H", 0.3333, 0.0, 0.3363], ["H", 0.1667, 0.1667, 0.3363], ["H", 0.3333, 0.5, 0.3363], ["H", 0.5, 0.8333, 0.3363], ["H", 0.5, 0.3333, 0.3363], ["H", 0.6667, 0.6667, 0.3363], ["H", 0.8333, 0.0, 0.3363], ["H", 0.6667, 0.1667, 0.3363], ["H", 0.8333, 0.5, 0.3363], ["H", 0.0, 0.8333, 0.3363], ["H", 0.0, 0.3333, 0.3363], ["Si", 0.0019, 0.4999, 0.0001], ["Si", 0.1645, 0.8333, 0.9985], ["Si", 0.997, 0.0014, 1.0], ["Si", 0.1678, 0.3328, 0.9992], ["Si", 0.3325, 0.6655, 0.9997], ["Si", 0.3346, 0.1643, 0.0022], ["Si", 0.5001, 0.4986, 0.9996], ["Si", 0.667, 0.8342, 0.9989], ["Si", 0.496, 0.9986, 0.9978], ["Si", 0.6673, 0.331, 0.0007], ["Si", 0.832, 0.6647, 0.0011], ["Si", 0.8308, 0.165, 0.0014], ["C", 0.1663, 0.6677, 0.013], ["C", 0.3307, 0.9959, 0.0137], ["C", 0.1661, 0.1663, 0.0132], ["C", 0.334, 0.4996, 0.0135], ["C", 0.4989, 0.8326, 0.012], ["C", 0.5018, 0.3339, 0.0139], ["C", 0.6654, 0.6662, 0.0131], ["C", 0.8317, 0.9993, 0.0146], ["C", 0.6638, 0.1639, 0.0135], ["C", 0.8351, 0.4988, 0.0134], ["C", 0.9993, 0.8342, 0.0127], ["C", 0.0001, 0.3331, 0.0131], ["Si", 0.1667, 0.6673, 0.0538], ["Si", 0.3326, 0.9984, 0.054], ["Si", 0.1661, 0.1667, 0.054], ["Si", 0.3337, 0.4999, 0.0539], ["Si", 0.4998, 0.8332, 0.0533], ["Si", 0.5006, 0.3338, 0.0543], ["Si", 0.6659, 0.6667, 0.0539], ["Si", 0.8326, 0.9993, 0.0545], ["Si", 0.6654, 0.1654, 0.054], ["Si", 0.8341, 0.4995, 0.0542], ["Si", 0.0003, 0.834, 0.0538], ["Si", 0.0003, 0.3335, 0.054], ["C", 0.1667, 0.5, 0.0676], ["C", 0.3333, 0.8333, 0.0676], ["C", 0.1667, 1.0, 0.0676], ["C", 0.3333, 0.3333, 0.0676], ["C", 0.5, 0.6667, 0.0676], ["C", 0.5, 0.1667, 0.0676], ["C", 0.6667, 0.5, 0.0676], ["C", 0.8333, 0.8333, 0.0676], ["C", 0.6667, 1.0, 0.0676], ["C", 0.8333, 0.3333, 0.0676], ["C", 0.0, 0.6667, 0.0676], ["C", 0.0, 0.1667, 0.0676], ["Si", 0.1667, 0.5, 0.1083], ["Si", 0.3333, 0.8333, 0.1083], ["Si", 0.1667, 1.0, 0.1083], ["Si", 0.3333, 0.3333, 0.1083], ["Si", 0.5, 0.6667, 0.1083], ["Si", 0.5, 0.1667, 0.1083], ["Si", 0.6667, 0.5, 0.1083], ["Si", 0.8333, 0.8333, 0.1083], ["Si", 0.6667, 1.0, 0.1083], ["Si", 0.8333, 0.3333, 0.1083], ["Si", 0.0, 0.6667, 0.1083], ["Si", 0.0, 0.1667, 0.1083], ["C", 0.1667, 0.6667, 0.1219], ["C", 0.3333, 0.0, 0.1219], ["C", 0.1667, 0.1667, 0.1219], ["C", 0.3333, 0.5, 0.1219], ["C", 0.5, 0.8333, 0.1219], ["C", 0.5, 0.3333, 0.1219], ["C", 0.6667, 0.6667, 0.1219], ["C", 0.8333, 0.0, 0.1219], ["C", 0.6667, 0.1667, 0.1219], ["C", 0.8333, 0.5, 0.1219], ["C", 0.0, 0.8333, 0.1219], ["C", 0.0, 0.3333, 0.1219], ["Si", 0.1667, 0.6667, 0.1625], ["Si", 0.3333, 0.0, 0.1625], ["Si", 0.1667, 0.1667, 0.1625], ["Si", 0.3333, 0.5, 0.1625], ["Si", 0.5, 0.8333, 0.1625], ["Si", 0.5, 0.3333, 0.1625], ["Si", 0.6667, 0.6667, 0.1625], ["Si", 0.8333, 0.0, 0.1625], ["Si", 0.6667, 0.1667, 0.1625], ["Si", 0.8333, 0.5, 0.1625], ["Si", 0.0, 0.8333, 0.1625], ["Si", 0.0, 0.3333, 0.1625], ["C", 1.0, 0.5, 0.1759], ["C", 0.1667, 0.8333, 0.1759], ["C", 0.0, 0.0, 0.1759], ["C", 0.1667, 0.3333, 0.1759], ["C", 0.3333, 0.6667, 0.1759], ["C", 0.3333, 0.1667, 0.1759], ["C", 0.5, 0.5, 0.1759], ["C", 0.6667, 0.8333, 0.1759], ["C", 0.5, 1.0, 0.1759], ["C", 0.6667, 0.3333, 0.1759], ["C", 0.8333, 0.6667, 0.1759], ["C", 0.8333, 0.1667, 0.1759], ["Si", 1.0, 0.5, 0.2167], ["Si", 0.1667, 0.8333, 0.2167], ["Si", 0.0, 0.0, 0.2167], ["Si", 0.1667, 0.3333, 0.2167], ["Si", 0.3333, 0.6667, 0.2167], ["Si", 0.3333, 0.1667, 0.2167], ["Si", 0.5, 0.5, 0.2167], ["Si", 0.6667, 0.8333, 0.2167], ["Si", 0.5, 1.0, 0.2167], ["Si", 0.6667, 0.3333, 0.2167], ["Si", 0.8333, 0.6667, 0.2167], ["Si", 0.8333, 0.1667, 0.2167], ["C", 0.1667, 0.6667, 0.2302], ["C", 0.3333, 0.0, 0.2302], ["C", 0.1667, 0.1667, 0.2302], ["C", 0.3333, 0.5, 0.2302], ["C", 0.5, 0.8333, 0.2302], ["C", 0.5, 0.3333, 0.2302], ["C", 0.6667, 0.6667, 0.2302], ["C", 0.8333, 0.0, 0.2302], ["C", 0.6667, 0.1667, 0.2302], ["C", 0.8333, 0.5, 0.2302], ["C", 0.0, 0.8333, 0.2302], ["C", 0.0, 0.3333, 0.2302], ["H", 0.1667, 0.6667, 0.2532], ["H", 0.3333, 0.0, 0.2532], ["H", 0.1667, 0.1667, 0.2532], ["H", 0.3333, 0.5, 0.2532], ["H", 0.5, 0.8333, 0.2532], ["H", 0.5, 0.3333, 0.2532], ["H", 0.6667, 0.6667, 0.2532], ["H", 0.8333, 0.0, 0.2532], ["H", 0.6667, 0.1667, 0.2532], ["H", 0.8333, 0.5, 0.2532], ["H", 0.0, 0.8333, 0.2532], ["H", 0.0, 0.3333, 0.2532], ["O", 0.8361, 0.1728, 0.6233], ["Si", 0.6914, 0.4836, 0.8159], ["O", 0.9478, 0.1188, 0.7431], ["In", 0.2298, 0.6081, 0.7702], ["O", 0.0871, 0.6822, 0.8987], ["N", 0.7951, 0.1355, 0.8473], ["Si", 0.5154, 0.353, 0.6386], ["In", 0.3234, 0.3042, 0.9403], ["O", 0.3191, 0.6842, 0.7278], ["In", 0.822, 0.9393, 0.7192], ["Si", 0.0524, 0.2638, 0.7595], ["N", 0.6874, 0.8509, 0.9619], ["In", 0.9862, 0.3386, 0.8268], ["In", 0.7223, 0.1273, 0.6608], ["N", 0.1723, 0.3487, 0.9619], ["O", 0.3964, 0.9939, 0.838], ["O", 0.9571, 0.3085, 0.781], ["In", 0.6757, 0.6747, 0.9394], ["Si", 0.2061, 0.2462, 0.8603], ["In", 0.333, 0.2174, 0.7535], ["N", 0.3572, 0.1897, 0.6282], ["O", 0.2488, 0.8928, 0.7165], ["O", 0.6234, 0.0608, 0.7842], ["In", 0.9753, 0.6786, 0.9346], ["O", 0.7248, 0.2267, 0.9152], ["In", 0.8763, 0.2161, 0.8914], ["O", 0.1758, 0.504, 0.916], ["N", 0.462, 0.4098, 0.7317], ["O", 0.6513, 0.8265, 0.6236], ["Si", 0.6741, 0.3247, 0.9317], ["O", 0.7525, 0.3687, 0.8117], ["Si", 0.3854, 0.0826, 0.8666], ["O", 0.8542, 0.0428, 0.9173], ["In", 0.6078, 0.3443, 0.7081], ["O", 0.8265, 0.6525, 0.9663], ["O", 0.8446, 0.6763, 0.6258], ["O", 0.5497, 0.1325, 0.6798], ["O", 0.5086, 0.9544, 0.7325], ["O", 0.8297, 0.1506, 0.9662], ["O", 0.4505, 0.6038, 0.7791], ["O", 0.2812, 0.6548, 0.8683], ["O", 0.179, 0.2441, 0.7779], ["O", 0.9865, 0.8574, 0.7196], ["O", 0.5977, 0.8338, 0.8528], ["O", 0.8123, 0.6245, 0.7965], ["Si", 0.131, 0.5685, 0.8883], ["Si", 0.8715, 0.6835, 0.708], ["In", 0.8418, 0.4188, 0.7604], ["O", 0.6838, 0.8, 0.7493], ["O", 0.5389, 0.4213, 0.7978], ["O", 0.503, 0.4967, 0.9639], ["Si", 0.7622, 0.9566, 0.8438], ["O", 0.0251, 0.5055, 0.9632], ["In", 0.158, 0.1568, 0.6473], ["O", 0.3418, 0.1634, 0.9677], ["O", 0.9878, 0.4813, 0.6235], ["O", 0.1147, 0.2188, 0.8298], ["O", 0.3692, 0.7988, 0.7921], ["O", 0.5392, 0.2346, 0.8603], ["O", 0.3467, 0.6839, 0.6256], ["O", 0.5171, 0.0073, 0.6247], ["In", 0.3339, 0.0085, 0.9371], ["In", 0.6145, 0.4319, 0.8842], ["O", 0.0483, 0.8798, 0.7881], ["O", 0.9866, 0.986, 0.6255], ["Si", 0.367, 0.8407, 0.7138], ["O", 0.151, 0.415, 0.7414], ["O", 0.0964, 0.2254, 0.8857], ["O", 0.5074, 0.4866, 0.6233], ["O", 0.4056, 0.0881, 0.7672], ["In", 0.3708, 0.0143, 0.6524], ["O", 0.2037, 0.1238, 0.7185], ["Si", 0.5514, 0.0935, 0.7555], ["O", 0.3716, 0.8169, 0.6777], ["Si", 0.8317, 0.0122, 0.9521], ["O", 0.3494, 0.4098, 0.8543], ["N", 0.6738, 0.2477, 0.7395], ["O", 0.7769, 0.9283, 0.809], ["Si", 0.9946, 0.7122, 0.7964], ["N", 0.7819, 0.5539, 0.7328], ["O", 0.2541, 0.1217, 0.8593], ["In", 0.5814, 0.8423, 0.7827], ["O", 0.0588, 0.7019, 0.827], ["O", 0.5342, 0.5605, 0.9038], ["O", 0.4848, 0.9983, 0.9632], ["O", 0.6808, 0.3306, 0.9659], ["O", 0.9789, 0.0123, 0.9647], ["In", 0.7939, 0.8272, 0.6511], ["O", 0.3105, 0.646, 0.9642], ["In", 0.6195, 0.147, 0.8262], ["Si", 0.1525, 0.9653, 0.7074], ["O", 0.0078, 0.4276, 0.8699], ["O", 0.9036, 0.9495, 0.8563], ["O", 0.4094, 0.5885, 0.6754], ["O", 0.1934, 0.509, 0.8126], ["O", 0.6502, 0.3395, 0.6241], ["O", 0.9237, 0.3112, 0.672], ["O", 0.157, 0.8319, 0.9623], ["O", 0.1527, 0.5562, 0.6641], ["In", 0.6236, 0.58, 0.7572], ["O", 0.3664, 0.9853, 0.8936], ["O", 0.0326, 0.6203, 0.7723], ["O", 0.7693, 0.4896, 0.9178], ["O", 0.5272, 0.3813, 0.6719], ["N", 0.1418, 0.3326, 0.6301], ["O", 0.5096, 0.2847, 0.9202], ["In", 0.4663, 0.6381, 0.8722], ["O", 0.6807, 0.5431, 0.8467], ["O", 0.2104, 0.099, 0.9187], ["O", 0.8762, 0.7833, 0.9141], ["O", 0.9698, 0.6438, 0.6883], ["O", 0.7979, 0.9916, 0.6782], ["O", 0.7635, 0.7238, 0.6902], ["In", 0.2741, 0.7693, 0.8317], ["Si", 0.3286, 0.6602, 0.6598], ["In", 0.0092, 0.9907, 0.9011], ["O", 0.1834, 0.8384, 0.6252], ["In", 0.345, 0.4988, 0.7149], ["O", 0.1622, 0.9831, 0.672], ["Si", 0.1721, 0.4995, 0.9511], ["In", 0.3389, 0.4274, 0.8073], ["Si", 0.0402, 0.3943, 0.6477], ["In", 0.006, 0.0043, 0.8136], ["In", 0.0169, 0.6683, 0.6472]]}, "definitions": "The barrier for holes is the channel's valence edge less the insulator's, and that for electrons is the insulator's conduction edge less the channel's. By our own rule, the glass's valence edge passes over one filled level for every 20 anions, which in oxides usually puts it 0.2 to 0.7 eV under the highest, and with nitrogen can put it further. Its conduction edge passes over up to as many empty levels that are spread over fewer than ten atoms.", "notes_on_the_results": {"known_limit": "Against 12 measured cases on GaN and SiC, ten of this method's conduction edges were within about 0.8 eV, as often high as low. MgO's was about 3 eV too low, and that of an oxide of Al and Ti 1.5 eV too high. So a change in the barrier for electrons between insulators was no better than predicting none. "}, "run_times": ["r²SCAN and HSE06 on the channel's crystal (8 atoms): 8 s on 16 vCPUs (Intel Xeon).", "melt, quench and vibrations of the glass with PET-MAD, 6 runs (118 atoms): 2,722 to 3,165 s each on 4 vCPUs (AMD EPYC).", "r²SCAN relaxation of the glass in the DFT code, 6 runs (118 atoms): 154 to 590 s each on 16 vCPUs (AMD EPYC, Intel Xeon).", "levels of the glass in the DFT code, once with HSE06 and twice with dielectric-dependent PBE0, 6 runs (118 atoms): 252 to 727 s each on 16 vCPUs (AMD EPYC).", "melt and quench of the insulator on the channel with PET-MAD, 10 runs (292 atoms): 660 to 3,371 s each on 16 vCPUs (AMD EPYC, Intel Xeon).", "r²SCAN relaxation of the stack in the DFT code, 10 runs (388 atoms): 188 to 518 s each on 16 vCPUs (AMD EPYC, Intel Xeon)."]}